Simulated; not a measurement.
{"subject": "A step of wet etching: the Si–N bond of Si(OH)₃–NHSi(NH₂)₃, attacked in water by H₃O⁺ (hydrolysis), with 3 further water molecules", "context": "The cluster is a free molecule that stands for one site of silicon nitride, with no lattice to hold it. The etchant is met in acid baths. Clusters and etchants are crossed systematically, so this needn't be a workable etch, and one step's rate isn't a film's etch rate.", "cluster_smiles": "N[Si](N)(N)[NH:2][Si:1](O)(O)O", "etchant_smiles": "[OH3+:3]", "numbered_atoms": "1 is the centre, 2 leaves it, and 3 or an atom like it attacks. Protons on N, O, S and halogens are free to move, so the names are of the starting forms.", "total_charge": 1, "method": {"search": "A learned potential (OrbMol-v2), with a correction for the solvent that we fitted to DFT, searched at random for the complexes, intermediates and saddles, with protons passing directly or by way of the other molecules. It kept only paths on which the named etchant breaks the named bond, though a water may bind the centre too, and which leave the cluster's other bonds whole. So an attack by another of the molecules, on another bond or on a capping group may be faster. Most of that search ran on a quicker network that we taught to copy the potential, which then refined the lowest. All structures are closed shells, so no path by way of radicals, or of the solid's own electrons and holes, was searched.", "structures_and_vibrations": "B3LYP-D4 in PySCF, in a C-PCM continuum of water with SMD's radii (but at least 2 Å for metals), then converged the lowest candidates, followed each saddle downhill to both its ends by relaxations in short steps, and gave the vibrations, by differences of its forces. Its basis is def2-SVP on H to F, and def2-TZVP on heavier atoms without the main groups' f functions, with diffuse functions on N, chalcogens and halogens. Every structure, vibration and energy here is from DFT or beyond. ", "energies": "Final energies are single points by PySCF, in the def2-TZVPD basis with density fitting, in SMD's continuum of water at 25 °C, with SMD18's radii for Br and I and at least 2 Å for each metal. Elements past Kr have def2's scalar-relativistic core potentials, and there is no other relativity, no spin–orbit coupling and no counterpoise correction. The second continuum is C-PCM, with 1.2 times the van der Waals radii (1.32 Å for H, and at least 2.4 Å for metals) and no surface tensions. The values in a vacuum are on the same structures. There most ions with two or more negative charges don't bind their last electrons, which only the basis holds in. CCSD(T) is a composite estimate of its basis limit in a vacuum, with ωB97M-V's solvation energy added: Hartree–Fock in quadruple zeta, MP2's correlation extrapolated from triple and quadruple zeta (both by PySCF), and Psi4's DLPNO-CCSD(T) less its local MP2 in triple zeta, with its normal cut-offs, but for a tight one on pairs and looser ones on triples. The bases are jun-cc-pV(n+d)Z for H, B to F and Al to Cl, cc-pwCVnZ for the d block, and aug-cc-pwCVnZ less its highest diffuse shell for the heavier p block, with core potentials from Cu on. The d block's outer cores and the heavier p block's d shells are correlated, and other cores are frozen. On 14 small reactions of ours, the local approximation was 0.014 eV (0.6% of their mean size) from canonical CCSD(T) on average, and at most 0.04 eV (3%), and bound every complex a little too weakly.", "charges_and_bond_orders": "Charges, Wiberg's bond orders (both in intrinsic atomic orbitals) and frontier levels are ωB97M-V's in SMD. Atoms are numbered by their lines in that point's own structure, and angles are in degrees.", "free_energies": "A free energy adds to each method's energy the zero-point and thermal terms of a rigid rotor and harmonic oscillator, with Grimme's free-rotor entropy for soft modes, at 1 mol/L. Each state is the lowest arrangement that was found for it, with no symmetry number or entropy of conformers, so values are for one bond. Changes of conformer and of hydrogen bonds, the moves of protons away from an intermediate's centre or within the reactants' and products' complexes, and a metal's uptake of water are all taken to be fast.", "barriers_and_rates": "The barrier is the largest rise in free energy along the path, from the separate reactants, their complex, or any intermediate that is reached before that rise's top. B3LYP-D4, with estimated thermal terms, judges which minima off the path are so reached. But where such a minimum seemed deep enough to raise the barrier, and its way in lay within about 30 kJ/mol of that top, ωB97M-V at 25 °C settles it for all methods. Every method's barrier is along the path that is lowest by ωB97M-V, which needn't be its own lowest. Rates are Eyring's, with no tunnelling or recrossing. The continuum is that of pure water at 25 °C at every temperature, which is a rough stand-in for a hot or concentrated bath, and its own entropy is counted in the energy. Bringing molecules together costs a gas's entropy here, so a barrier from the separate reactants probably grows too fast with temperature, by roughly 15 kJ/mol in 100 K, and these rates give no reliable activation energy."}, "known_errors": "These calculations missed their check against measurements, in every method. On 31 measured rates of molecules in water, ωB97M-V's barriers are 13 kJ/mol (17%) off on average, which is over a hundredfold in rate. It orders 49 of 53 clearly different pairs of molecules' rates rightly, but its differences are about as far off as the measured ones are large. Against 19 etch rates of Si, Ge and their compounds, each taken as one site's barrier, it's 27 kJ/mol (30%) off, and orders only 16 of 21 clear pairs rightly, so it doesn't predict selectivities. Its 22 activation energies are 30 kJ/mol (51%) too low on average. No molecule tested an oxidation, fluoride's attack on Si, or any bond of Si or Ge but Si–O, and nothing tested HfO₂, ZrO₂, a low-k film or any III–V compound but AlN. For Si–N bonds, ωB97M-V's barriers are 38 kJ/mol (40%) too low on average against six etch rates of silicon nitride, and they wrongly make it faster than silica in dilute HF. Water's own path also runs in such a bath, so a barrier above water's doesn't mean that this etchant slows the step. In our own tests, three new searches in place of the one, with an earlier and less thorough way of following them up, moved 102 barriers by 4 kJ/mol (6%) on average, 13 of them by over 10, and by at most 26. Converging and vibrating the structures again in a triple-zeta basis on every atom moved 21 smaller cases' barriers by 1.2 kJ/mol (1.4%) on average, and by at most 4. The forces leave out the grid's response. Adding it, on a finer grid, moved 34 structures' free energies by 0.3 kJ/mol on average (0.4% of a typical barrier), and by at most 3.", "separate_reactants": {"about": "The zero of every level is the cluster alone at 1 mol/L, and the etchant together with its waters at 1 mol/L, each in the continuum.", "cluster": {"centre": "Si6", "centre's_charge": 1.9, "centre's_neighbours": [{"atoms": "Si6–N5", "group": "NH(Si), which leaves", "length_ang": 1.709, "bond_order": 0.78, "charge": -1.22, "hydrogen_bonds_accepted": 0}, {"atoms": "Si6–O7", "group": "OH", "length_ang": 1.647, "bond_order": 0.73, "charge": -0.92, "hydrogen_bonds_accepted": 0, "angle_from_the_leaving_atom": 115}, {"atoms": "Si6–O8", "group": "OH", "length_ang": 1.648, "bond_order": 0.73, "charge": -0.92, "hydrogen_bonds_accepted": 0, "angle_from_the_leaving_atom": 113}, {"atoms": "Si6–O9", "group": "OH", "length_ang": 1.64, "bond_order": 0.75, "charge": -0.95, "hydrogen_bonds_accepted": 0, "angle_from_the_leaving_atom": 107}], "highest_filled_eV": -9.417, "lowest_empty_eV": 0.609}, "etchant_with_its_waters": {"molecules": "H₃O⁺ + 3 H₂O", "highest_filled_eV": -12.24, "imaginary_modes_counted_as_real_per_cm": ["30i"]}}, "mechanism": "associative: the centre takes a new group, and the bond breaks afterwards", "lowest_path_found": [{"point": "the reactants' complex", "molecules": "Si₂H₁₁N₄O₃⁺ + 4 H₂O", "free_energy_at_25_C_kJ_per_mol": {"ωB97M-V": -22.8, "PBE0-D3(BJ)": -28.7, "r²SCAN-D4": -28.6, "LC-ωPBE-D3(BJ)": -21.9, "ωB97M-V in C-PCM": -31.4}, "energy_without_thermal_terms_by_ωB97M-V_kJ_per_mol": -100.0, "centre": "Si6", "centre's_charge": 1.9, "centre's_neighbours": [{"atoms": "Si6–N5", "group": "NH(Si), which leaves", "length_ang": 1.719, "bond_order": 0.74, "charge": -1.2, "hydrogen_bonds_accepted": 0}, {"atoms": "Si6–O7", "group": "OH", "length_ang": 1.631, "bond_order": 0.77, "charge": -0.93, "hydrogen_bonds_accepted": 0, "angle_from_the_leaving_atom": 112}, {"atoms": "Si6–O8", "group": "OH", "length_ang": 1.644, "bond_order": 0.74, "charge": -0.91, "hydrogen_bonds_accepted": 1, "angle_from_the_leaving_atom": 110}, {"atoms": "Si6–O9", "group": "OH", "length_ang": 1.643, "bond_order": 0.75, "charge": -0.91, "hydrogen_bonds_accepted": 0, "angle_from_the_leaving_atom": 103}]}, {"point": "saddle 1", "what": "Between the two ends of its descents, Si6–O12 forms.", "unstable_mode_per_cm": "136i", "that_mode_mostly_changes": ["Si6–O12"], "free_energy_at_25_C_kJ_per_mol": {"ωB97M-V": 29.8, "PBE0-D3(BJ)": 29.3, "r²SCAN-D4": 26.7, "LC-ωPBE-D3(BJ)": 32.0, "ωB97M-V in C-PCM": 22.2}, "energy_without_thermal_terms_by_ωB97M-V_kJ_per_mol": -48.5, "centre": "Si6", "centre's_charge": 1.88, "centre's_neighbours": [{"atoms": "Si6–N5", "group": "NH₂(Si), which leaves", "length_ang": 1.888, "bond_order": 0.51, "charge": -0.96, "hydrogen_bonds_accepted": 0}, {"atoms": "Si6–O7", "group": "OH", "length_ang": 1.628, "bond_order": 0.78, "charge": -0.93, "hydrogen_bonds_accepted": 0, "angle_from_the_leaving_atom": 100}, {"atoms": "Si6–O8", "group": "OH", "length_ang": 1.634, "bond_order": 0.77, "charge": -0.9, "hydrogen_bonds_accepted": 0, "angle_from_the_leaving_atom": 94}, {"atoms": "Si6–O9", "group": "OH", "length_ang": 1.624, "bond_order": 0.78, "charge": -0.93, "hydrogen_bonds_accepted": 0, "angle_from_the_leaving_atom": 98}, {"atoms": "Si6–O12", "group": "OH₂", "length_ang": 2.374, "bond_order": 0.19, "charge": -0.75, "hydrogen_bonds_accepted": 0, "angle_from_the_leaving_atom": 174}]}, {"point": "intermediate 1", "what": "an adduct", "molecules": "Si₂H₁₃N₄O₄⁺ + 3 H₂O", "free_energy_at_25_C_kJ_per_mol": {"ωB97M-V": 13.7, "PBE0-D3(BJ)": 11.7, "r²SCAN-D4": 8.9, "LC-ωPBE-D3(BJ)": 12.4, "ωB97M-V in C-PCM": 5.6}, "energy_without_thermal_terms_by_ωB97M-V_kJ_per_mol": -62.5, "centre": "Si6", "centre's_charge": 1.86, "centre's_neighbours": [{"atoms": "Si6–N5", "group": "NH₂(Si), which leaves", "length_ang": 2.0, "bond_order": 0.42, "charge": -0.95, "hydrogen_bonds_accepted": 0}, {"atoms": "Si6–O7", "group": "OH₂", "length_ang": 1.85, "bond_order": 0.45, "charge": -0.72, "hydrogen_bonds_accepted": 0, "angle_from_the_leaving_atom": 176}, {"atoms": "Si6–O8", "group": "OH", "length_ang": 1.663, "bond_order": 0.7, "charge": -0.9, "hydrogen_bonds_accepted": 1, "angle_from_the_leaving_atom": 92}, {"atoms": "Si6–O9", "group": "OH", "length_ang": 1.647, "bond_order": 0.75, "charge": -0.93, "hydrogen_bonds_accepted": 0, "angle_from_the_leaving_atom": 92}, {"atoms": "Si6–O11", "group": "OH", "length_ang": 1.659, "bond_order": 0.73, "charge": -0.91, "hydrogen_bonds_accepted": 0, "angle_from_the_leaving_atom": 86}]}, {"point": "saddle 2", "what": "Between the two ends of its descents, H21 moves from O7 to O12.", "unstable_mode_per_cm": "524i", "that_mode_mostly_changes": ["O12–H21", "O7–H21"], "free_energy_at_25_C_kJ_per_mol": {"ωB97M-V": 23.8, "PBE0-D3(BJ)": 16.2, "r²SCAN-D4": 10.4, "LC-ωPBE-D3(BJ)": 20.8, "ωB97M-V in C-PCM": 17.1}, "energy_without_thermal_terms_by_ωB97M-V_kJ_per_mol": -54.8, "centre": "Si6", "centre's_charge": 1.86, "centre's_neighbours": [{"atoms": "Si6–N5", "group": "NH₂(Si), which leaves", "length_ang": 2.034, "bond_order": 0.41, "charge": -0.95, "hydrogen_bonds_accepted": 0}, {"atoms": "Si6–O7", "group": "OH₂", "length_ang": 1.804, "bond_order": 0.5, "charge": -0.77, "hydrogen_bonds_accepted": 0, "angle_from_the_leaving_atom": 176}, {"atoms": "Si6–O8", "group": "OH", "length_ang": 1.662, "bond_order": 0.7, "charge": -0.89, "hydrogen_bonds_accepted": 1, "angle_from_the_leaving_atom": 90}, {"atoms": "Si6–O9", "group": "OH", "length_ang": 1.663, "bond_order": 0.71, "charge": -0.9, "hydrogen_bonds_accepted": 1, "angle_from_the_leaving_atom": 91}, {"atoms": "Si6–O11", "group": "OH", "length_ang": 1.663, "bond_order": 0.73, "charge": -0.91, "hydrogen_bonds_accepted": 0, "angle_from_the_leaving_atom": 84}], "other_changing_bonds": [{"atoms": "O7–H21", "length_ang": 1.203, "bond_order": 0.42}, {"atoms": "O12–H21", "length_ang": 1.215, "bond_order": 0.41}]}, {"point": "intermediate 2", "what": "an adduct", "molecules": "Si₂H₁₃N₄O₄⁺ + 3 H₂O", "free_energy_at_25_C_kJ_per_mol": {"ωB97M-V": -9.2, "PBE0-D3(BJ)": -5.8, "r²SCAN-D4": -10.3, "LC-ωPBE-D3(BJ)": -8.3, "ωB97M-V in C-PCM": -18.1}, "energy_without_thermal_terms_by_ωB97M-V_kJ_per_mol": -89.3, "centre": "Si6", "centre's_charge": 1.86, "centre's_neighbours": [{"atoms": "Si6–N5", "group": "NH₂(Si), which leaves", "length_ang": 2.075, "bond_order": 0.35, "charge": -0.96, "hydrogen_bonds_accepted": 0}, {"atoms": "Si6–O7", "group": "OH", "length_ang": 1.659, "bond_order": 0.71, "charge": -0.93, "hydrogen_bonds_accepted": 0, "angle_from_the_leaving_atom": 84}, {"atoms": "Si6–O8", "group": "OH", "length_ang": 1.68, "bond_order": 0.67, "charge": -0.9, "hydrogen_bonds_accepted": 1, "angle_from_the_leaving_atom": 84}, {"atoms": "Si6–O9", "group": "OH", "length_ang": 1.67, "bond_order": 0.72, "charge": -0.92, "hydrogen_bonds_accepted": 0, "angle_from_the_leaving_atom": 83}, {"atoms": "Si6–O10", "group": "OH", "length_ang": 1.734, "bond_order": 0.61, "charge": -0.9, "hydrogen_bonds_accepted": 1, "angle_from_the_leaving_atom": 176}]}, {"point": "saddle 3", "what": "Between the two ends of its descents, Si6–N5 breaks.", "unstable_mode_per_cm": "158i", "that_mode_mostly_changes": ["N5–Si6"], "free_energy_at_25_C_kJ_per_mol": {"ωB97M-V": -4.2, "PBE0-D3(BJ)": -0.5, "r²SCAN-D4": -4.6, "LC-ωPBE-D3(BJ)": 0.3, "ωB97M-V in C-PCM": -16.5}, "energy_without_thermal_terms_by_ωB97M-V_kJ_per_mol": -83.2, "centre": "Si6", "centre's_charge": 1.89, "centre's_neighbours": [{"atoms": "Si6–N5", "group": "NH₂(Si), which leaves", "length_ang": 2.366, "bond_order": 0.21, "charge": -0.98, "hydrogen_bonds_accepted": 0}, {"atoms": "Si6–O7", "group": "OH", "length_ang": 1.641, "bond_order": 0.74, "charge": -0.92, "hydrogen_bonds_accepted": 0, "angle_from_the_leaving_atom": 82}, {"atoms": "Si6–O8", "group": "OH", "length_ang": 1.666, "bond_order": 0.69, "charge": -0.89, "hydrogen_bonds_accepted": 1, "angle_from_the_leaving_atom": 79}, {"atoms": "Si6–O9", "group": "OH", "length_ang": 1.654, "bond_order": 0.74, "charge": -0.91, "hydrogen_bonds_accepted": 0, "angle_from_the_leaving_atom": 79}, {"atoms": "Si6–O10", "group": "OH", "length_ang": 1.703, "bond_order": 0.65, "charge": -0.9, "hydrogen_bonds_accepted": 1, "angle_from_the_leaving_atom": 174}]}, {"point": "the products' complex", "molecules": "SiH₉N₄⁺ + SiH₄O₄ + 3 H₂O", "free_energy_at_25_C_kJ_per_mol": {"ωB97M-V": -53.6, "PBE0-D3(BJ)": -56.9, "r²SCAN-D4": -58.9, "LC-ωPBE-D3(BJ)": -51.9, "ωB97M-V in C-PCM": -62.9}, "energy_without_thermal_terms_by_ωB97M-V_kJ_per_mol": -125.2, "centre": "Si6", "centre's_charge": 1.94, "centre's_neighbours": [{"atoms": "Si6–N5", "group": "NH₂(Si), which leaves", "length_ang": 3.768, "bond_order": 0, "charge": -1.01, "hydrogen_bonds_accepted": 1}, {"atoms": "Si6–O7", "group": "OH", "length_ang": 1.627, "bond_order": 0.77, "charge": -0.94, "hydrogen_bonds_accepted": 0}, {"atoms": "Si6–O8", "group": "OH", "length_ang": 1.63, "bond_order": 0.77, "charge": -0.94, "hydrogen_bonds_accepted": 0}, {"atoms": "Si6–O9", "group": "OH", "length_ang": 1.641, "bond_order": 0.74, "charge": -0.92, "hydrogen_bonds_accepted": 0}, {"atoms": "Si6–O13", "group": "OH", "length_ang": 1.645, "bond_order": 0.72, "charge": -0.91, "hydrogen_bonds_accepted": 1}]}], "barrier": {"at_25_C_kJ_per_mol": {"ωB97M-V": 52.7, "PBE0-D3(BJ)": 57.9, "r²SCAN-D4": 55.3, "LC-ωPBE-D3(BJ)": 53.8, "ωB97M-V in C-PCM": 53.7}, "range_over_the_methods_kJ_per_mol": 5.2, "that_range_as_percent_of_ωB97M-V's_barrier": 10, "by_ωB97M-V_it_runs": "from the reactants' complex to saddle 1", "its_parts_by_ωB97M-V_kJ_per_mol": {"energy_in_a_vacuum": 46.6, "the_continuum": 4.8, "zero_point_energy": -1.1, "thermal_enthalpy": -1.9, "minus_T_times_entropy": 4.2}, "the_same_rise_by_the_structures'_B3LYP-D4_kJ_per_mol": 67.6}, "rates": [{"celsius": 25, "barrier_by_ωB97M-V_kJ_per_mol": 52.7, "log10_of_the_rate_per_second_with_1_mol_per_L_of_etchant": {"ωB97M-V": 3.6, "PBE0-D3(BJ)": 2.6, "r²SCAN-D4": 3.1, "LC-ωPBE-D3(BJ)": 3.4, "ωB97M-V in C-PCM": 3.4}, "log10_of_the_dilute_rate_constant_from_the_separate_reactants_by_ωB97M-V_L_per_mol_s": 7.6}, {"celsius": 80, "barrier_by_ωB97M-V_kJ_per_mol": 53.5, "log10_of_the_rate_per_second_with_1_mol_per_L_of_etchant": {"ωB97M-V": 5.0, "PBE0-D3(BJ)": 4.2, "r²SCAN-D4": 4.6, "LC-ωPBE-D3(BJ)": 4.8, "ωB97M-V in C-PCM": 4.8}}, {"celsius": 160, "barrier_by_ωB97M-V_kJ_per_mol": 58.4, "log10_of_the_rate_per_second_with_1_mol_per_L_of_etchant": {"ωB97M-V": 5.9, "PBE0-D3(BJ)": 5.7, "r²SCAN-D4": 6.0, "LC-ωPBE-D3(BJ)": 5.7, "ωB97M-V in C-PCM": 6.2}}], "net_reaction": {"about": "That bond's reaction with the neutral reagent, between separate molecules in the continuum with no explicit water, each at 1 mol/L but for water, which is pure. Against eight measured equilibria, ωB97M-V's net reactions are 28 kJ/mol (109%) too favourable for the four in which HF replaces a borate's OH, and 6 (47%) off on average for the rest.", "smiles": "N[Si](N)(N)N[Si](O)(O)O + O >> N[Si](N)(N)N + O[Si](O)(O)O", "free_energy_at_25_C_kJ_per_mol": {"ωB97M-V": -32.6, "PBE0-D3(BJ)": -25.2, "r²SCAN-D4": -31.7, "LC-ωPBE-D3(BJ)": -26.3, "CCSD(T)": -32.7, "ωB97M-V in C-PCM": -38.9}, "energy_without_thermal_terms_by_ωB97M-V_kJ_per_mol": -9.2}, "other_saddles_or_held_points": {"about": "These are the structures' own B3LYP-D4 energies, with no thermal terms, above the reactants' complex. None is on the paths above.", "list": [{"between": ["the products' complex", "intermediate 1"], "is_a_saddle": true, "energy_kJ_per_mol": 67.1, "changing_bonds_ang": ["N–Si 2.08", "O–H 1.20", "O–H 1.21"]}, {"between": ["intermediate 1", "an adduct"], "is_a_saddle": true, "energy_kJ_per_mol": 84.8, "changing_bonds_ang": ["N–H 1.19", "O–H 1.34"]}, {"between": ["the reactants' complex", "an adduct"], "is_a_saddle": true, "energy_kJ_per_mol": 88.2, "changing_bonds_ang": ["Si–O 2.25"]}]}, "starts_in_the_search": 10033, "series": ["Si(OH)₃ bound to N, in which what changes is the group that leaves", "Si(OH)₃–NHSi(NH₂)₃ with each etchant"], "structures_ang": {"the separate cluster": ["N 1.763 0.544 -0.023", "Si 0.599 -0.499 -0.801", "N 1.104 -2.065 -0.318", "N 0.440 -0.569 -2.503", "N -0.921 0.136 -0.244", "Si -1.335 0.807 1.272", "O -2.406 -0.082 2.153", "O -2.198 2.204 1.144", "O 0.063 1.005 2.107", "H 2.720 0.196 0.034", "H 1.791 1.512 -0.347", "H 1.429 -2.224 0.634", "H 0.610 -2.883 -0.667", "H 1.165 -1.007 -3.067", "H -0.014 0.184 -3.014", "H -1.711 -0.051 -0.864", "H -2.151 -0.990 2.373", "H -1.815 2.913 0.607", "H 0.865 0.871 1.525"], "the reactants' complex": ["N 0.386 0.434 3.856", "Si 0.059 0.390 2.196", "N -0.115 1.798 1.230", "N -1.666 -0.270 2.183", "N 1.109 -0.688 1.411", "Si 1.669 -0.855 -0.206", "O 1.987 0.591 -0.889", "O 0.557 -1.666 -1.105", "O 3.054 -1.724 -0.038", "O -2.060 -1.291 -0.421", "O -1.808 1.422 -1.062", "O 0.248 1.430 -2.784", "O 0.412 -1.136 -3.709", "H 1.325 0.649 4.187", "H -0.316 0.748 4.526", "H -0.599 2.591 1.655", "H 0.730 2.135 0.767", "H -1.805 -1.019 2.873", "H -2.376 0.447 2.385", "H 1.432 -1.441 2.023", "H 1.389 0.949 -1.595", "H 0.556 -1.544 -2.097", "H 3.483 -2.067 -0.836", "H -1.150 -1.563 -0.696", "H -1.905 -0.674 1.244", "H -2.646 -2.034 -0.630", "H -1.255 1.582 -0.257", "H -2.057 0.477 -0.974", "H -0.578 1.491 -2.225", "H 0.343 2.282 -3.235", "H 0.365 -0.160 -3.568", "H 1.229 -1.284 -4.211"], "saddle 1": ["N 0.726 -1.134 2.095", "Si 0.861 0.582 2.101", "N 1.847 1.165 0.836", "N 1.279 1.204 3.610", "N -0.841 1.082 1.594", "Si -1.585 0.433 -0.015", "O -1.265 -1.154 0.154", "O -3.080 1.002 0.323", "O -0.673 1.294 -1.046", "O -1.057 -2.044 -3.271", "O 2.654 -0.896 -0.981", "O -2.731 -0.403 -1.918", "O 0.813 -0.107 -2.788", "H 0.312 -1.579 2.917", "H 1.565 -1.653 1.830", "H 1.400 1.656 0.060", "H 2.728 1.614 1.083", "H 1.398 2.201 3.779", "H 1.106 0.689 4.471", "H -1.485 0.821 2.356", "H -0.548 -1.351 0.820", "H -3.788 0.787 -0.302", "H -0.168 0.822 -1.762", "H -0.891 2.110 1.576", "H -0.822 -2.846 -2.780", "H -0.290 -1.433 -3.154", "H 2.415 -1.761 -0.613", "H 2.421 -0.244 -0.273", "H -2.167 -1.061 -2.407", "H -2.922 0.289 -2.571", "H 1.244 0.337 -3.534", "H 1.544 -0.423 -2.190"], "intermediate 1": ["N -1.922 2.946 2.259", "Si -0.871 2.384 1.054", "N 0.604 3.169 0.628", "N -1.720 2.071 -0.398", "N -0.251 0.808 1.691", "Si 0.680 -0.452 0.448", "O 1.597 -1.678 -0.591", "O -0.667 -0.570 -0.521", "O 1.822 0.669 0.055", "O 0.526 -4.018 -0.862", "O 0.808 -1.460 1.759", "O -1.970 -2.955 -0.900", "O 2.254 -0.822 -2.984", "H -1.718 2.810 3.247", "H -2.481 3.785 2.112", "H 0.572 3.855 -0.128", "H 1.179 3.542 1.385", "H -1.354 2.410 -1.287", "H -2.738 2.120 -0.392", "H 0.405 0.972 2.465", "H 1.861 -1.361 -1.511", "H -1.234 0.239 -0.547", "H 1.567 1.614 0.204", "H 1.207 -2.614 -0.687", "H -0.435 -3.771 -0.878", "H 0.638 -4.583 -0.082", "H -1.017 0.276 2.121", "H 1.325 -2.270 1.642", "H -1.589 -2.049 -0.809", "H -2.385 -2.971 -1.776", "H 3.197 -0.601 -3.050", "H 2.110 -1.498 -3.666"], "saddle 2": ["N -0.058 3.524 1.980", "Si -0.160 2.327 0.784", "N 0.021 2.636 -0.904", "N -1.588 1.404 0.986", "N 1.253 1.245 1.070", "Si 1.259 -0.617 0.251", "O 1.350 -2.301 -0.390", "O -0.095 -1.019 1.127", "O 1.017 0.025 -1.264", "O -1.026 -1.062 -2.795", "O 2.784 -0.712 0.907", "O -0.602 -3.288 -1.417", "O -1.874 -3.109 0.903", "H 0.841 3.901 2.275", "H -0.800 4.213 2.093", "H -0.819 2.864 -1.438", "H 0.773 3.264 -1.193", "H -2.177 1.581 1.798", "H -2.161 1.166 0.177", "H 2.118 1.692 0.743", "H 0.393 -2.813 -0.907", "H -0.718 -0.262 1.263", "H 0.728 0.975 -1.303", "H 2.121 -2.506 -0.942", "H -0.264 -0.637 -2.333", "H -0.778 -1.087 -3.732", "H 1.406 1.105 2.075", "H 3.224 -1.573 0.850", "H -1.246 -3.314 -0.652", "H -0.901 -2.546 -2.020", "H -1.258 -2.357 1.079", "H -2.763 -2.722 0.929"], "intermediate 2": ["N 1.767 -0.797 -0.074", "Si 0.662 -2.109 -0.715", "N 0.054 -2.879 0.647", "N 1.481 -3.194 -1.708", "N -0.463 -1.196 -1.745", "Si -1.059 0.707 -1.173", "O -1.185 0.025 0.335", "O 0.473 1.146 -1.701", "O -2.289 0.440 -2.272", "O -1.478 2.340 -0.769", "O 1.396 -0.163 2.626", "O -0.715 1.590 2.568", "O 0.111 3.646 1.005", "H 1.655 0.074 -0.627", "H 2.754 -1.076 -0.133", "H -0.310 -3.827 0.589", "H -0.333 -2.363 1.433", "H 1.582 -3.057 -2.711", "H 2.137 -3.881 -1.344", "H -1.335 -1.731 -1.834", "H -1.183 0.633 1.107", "H 0.660 2.095 -1.629", "H -2.855 1.211 -2.428", "H -0.110 -1.115 -2.706", "H -0.461 3.266 0.290", "H -2.364 2.465 -0.398", "H 1.139 -0.957 3.119", "H 1.585 -0.552 0.936", "H -0.425 2.442 2.154", "H 0.625 0.449 2.702", "H -0.217 4.545 1.150", "H -1.298 1.823 3.306"], "saddle 3": ["N 1.823 -0.803 -0.220", "Si 0.696 -2.132 -0.810", "N -0.277 -2.817 0.378", "N 1.779 -3.287 -1.410", "N -0.345 -1.231 -1.887", "Si -1.175 0.853 -1.134", "O -1.410 -0.002 0.247", "O 0.392 1.265 -1.521", "O -2.237 0.511 -2.355", "O -1.657 2.428 -0.699", "O 1.477 -0.386 2.529", "O -0.717 1.266 2.562", "O -0.180 3.607 1.302", "H 1.581 0.100 -0.674", "H 2.816 -0.992 -0.399", "H 0.082 -3.520 1.018", "H -1.050 -2.284 0.768", "H 1.441 -4.194 -1.725", "H 2.633 -3.023 -1.898", "H -1.194 -1.751 -2.121", "H -1.276 0.482 1.099", "H 0.601 2.205 -1.404", "H -2.830 1.243 -2.584", "H 0.097 -0.983 -2.776", "H -0.720 3.307 0.531", "H -2.572 2.529 -0.398", "H 2.221 0.064 2.956", "H 1.728 -0.648 0.818", "H -1.308 1.345 3.325", "H 0.713 0.233 2.620", "H -0.602 4.424 1.609", "H -0.529 2.190 2.254"], "the products' complex": ["N -1.985 -2.761 -0.917", "Si -0.747 -1.840 -1.589", "N -0.863 -0.041 -1.263", "N -0.853 -1.895 -3.278", "N 0.686 -2.199 -0.693", "Si 0.251 -0.246 2.499", "O 0.253 -1.800 2.019", "O 1.717 0.466 2.452", "O -0.174 -0.214 4.084", "O 1.614 1.125 -1.847", "O -0.586 3.263 1.280", "O 1.936 2.411 0.569", "O -0.809 0.555 1.530", "H -2.894 -2.865 -1.359", "H -1.985 -3.059 0.055", "H 0.006 0.465 -1.574", "H -1.661 0.397 -1.736", "H -0.385 -1.208 -3.866", "H -0.956 -2.785 -3.762", "H 1.503 -1.615 -0.883", "H 0.414 -1.977 1.047", "H 1.882 1.164 1.768", "H -0.957 -0.714 4.359", "H 1.789 1.643 -1.024", "H 0.984 -3.177 -0.712", "H 1.672 1.768 -2.569", "H -1.172 3.675 0.624", "H -0.674 3.806 2.080", "H 1.094 2.882 0.773", "H 2.643 3.066 0.673", "H -0.952 0.167 -0.245", "H -0.789 1.544 1.504"]}, "run_times": ["search by a learned potential (OrbMol-v2) plus a model of solvation (32 atoms): 845 s on 32 vCPUs (AMD EPYC).", "convergence of saddles, with the descents to their ends, by B3LYP-D4 in C-PCM water, in PySCF, 6 runs (32 atoms): 592 to 933 s each on 16 vCPUs (AMD EPYC, Intel Xeon).", "relaxation of the lowest candidates by B3LYP-D4 in C-PCM water, in PySCF, 5 runs (32 atoms): 45 to 554 s each on 16 vCPUs (AMD EPYC, Intel Xeon).", "vibrations by B3LYP-D4 in C-PCM water, in PySCF, 7 runs (32 atoms): 635 to 1,667 s each on 32 vCPUs (AMD EPYC, Intel Xeon).", "def2-TZVPD single points in PySCF, in four functionals in SMD water, and in ωB97M-V also in C-PCM and a vacuum, 9 runs (32 atoms): 646 to 916 s each on 8 vCPUs (AMD EPYC, Intel Xeon).", "search by a learned potential (OrbMol-v2) plus a model of solvation, 3 runs (13 to 19 atoms): 160 to 310 s each on 16 vCPUs (AMD EPYC, Intel Xeon).", "relaxation of the lowest candidates by B3LYP-D4 in C-PCM water, in PySCF (19 atoms): 229 s on 8 vCPUs (Intel Xeon).", "vibrations by B3LYP-D4 in C-PCM water, in PySCF (19 atoms): 311 s on 16 vCPUs (AMD EPYC).", "relaxation of the lowest candidates by B3LYP-D4 in C-PCM water, in PySCF, 4 runs (3 to 13 atoms): 17 to 107 s each on 4 vCPUs (AMD EPYC).", "vibrations by B3LYP-D4 in C-PCM water, in PySCF, 4 runs (3 to 13 atoms): 7 to 189 s each on 4 vCPUs (AMD EPYC, Intel Xeon).", "search by a learned potential (OrbMol-v2) plus a model of solvation, 2 runs (3 to 9 atoms): 10 to 208 s each on 4 vCPUs (AMD EPYC).", "def2-TZVPD single points in PySCF, in four functionals in SMD water, and in ωB97M-V also in C-PCM and a vacuum, 5 runs (3 to 19 atoms): 18 to 401 s each on 4 vCPUs (AMD EPYC, Intel Xeon)."]}